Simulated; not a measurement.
{"formula": "YIrBN", "space_group": "P4/nmm", "property": "plasma frequency and Fermi velocity", "method": {"name": "r²SCAN", "program": "The DFT code and BoltzTraP2 26.3.1", "known_error": "In our tests on 28 metals, its plasma frequencies missed the measured ones by 13% in the median and were mostly too high, most of all in the magnets Fe and FeSn, at 1.7 and 2.6 times the measured."}, "notes": ["BoltzTraP2 interpolated the bands from 8658 irreducible k-points. The sums over the Fermi surface are at 300 K, without spin–orbit coupling. The plasma frequency is Drude's, unscreened. All electrons are taken to have one mean free path λ, which isn't calculated. Correlations that make electrons heavier are left out."], "structure": {"origin_choice": 2, "cell": {"a": 3.729, "c": 7.439}, "sites": [["Y", "2c", 0.25, 0.25, 0.3377], ["Ir", "2a", 0.75, 0.25, 0], ["B", "2c", 0.25, 0.25, 0.8444], ["N", "2c", 0.25, 0.25, 0.6433]], "relaxed_in": "r²SCAN", "starting_structure": "a calculated one from the Open Quantum Materials Database"}, "values": {"plasma_frequency_eV": 3.15, "rms_fermi_velocity_1e5_m_per_s": 6.01, "resistivity_times_mean_free_path_1e-16_ohm_m2": 31.4, "lowest_plasma_frequency_eV": 3.04, "highest_plasma_frequency_eV": 3.21, "resistivity_times_mean_free_path_along_best_axis_1e-16_ohm_m2": 28.6, "resistivity_times_mean_free_path_along_worst_axis_1e-16_ohm_m2": 39.0}, "ground_state": {"method": "r²SCAN", "program": "dft", "energy_above_hull_meV_per_atom": 0, "magnetic_order": "none"}, "notes_on_the_results": {"notes": ["The plasma frequency is 3.21 eV in the ab plane and 3.04 along c, with a root mean square of 3.15. On their own k-mesh, these sums have 0.14 states per eV and atom at the Fermi level.", "The resistivity times λ is 28.6 × 10⁻¹⁶ Ω m² in the ab plane and 39.0 along c, with a harmonic mean of 31.4."]}, "run_times": {"this_property": ["r²SCAN single point with band energies, 2 runs (8 atoms, 432 k-points): 10 s (bands at 90 k-points) and 15 s (bands at 192 k-points) on 4 vCPUs (AMD EPYC).", "r²SCAN single point with band energies, 14 runs (8 atoms, 432 k-points): from 6 s (bands at 320 k-points) to 18 s (bands at 1,732 k-points) on 16 vCPUs (AMD EPYC), summing to 2.7 min.", "BoltzTraP2, band interpolation and Boltzmann transport, 4 runs (8 atoms, 5 bands): from 7 s (90 irreducible k-points) to 14 s (1,183 irreducible k-points) on 4 vCPUs (AMD EPYC), summing to 35 s.", "BoltzTraP2, band interpolation and Boltzmann transport, 2 runs (8 atoms, 5 bands): 1.8 min (3,249 irreducible k-points) and 6.5 min (8,658 irreducible k-points) on 32 vCPUs (AMD EPYC).", "Together these used 5.2 vCPU-hours."]}}